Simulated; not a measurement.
{"formula": "CoNi2", "space_group": "C2/m", "property": "plasma frequency and Fermi velocity", "method": {"name": "r²SCAN", "program": "The DFT code and BoltzTraP2 26.3.1", "known_error": "In our tests on 28 metals, its plasma frequencies missed the measured ones by 13% in the median and were mostly too high, most of all in the magnets Fe and FeSn, at 1.7 and 2.6 times the measured."}, "notes": ["BoltzTraP2 interpolated the bands from 845 irreducible k-points. The sums over the Fermi surface are at 300 K, without spin–orbit coupling. The plasma frequency is Drude's, unscreened. All electrons are taken to have one mean free path λ, which isn't calculated. Correlations that make electrons heavier are left out.", "These are the figures of the magnetic order that is given, and can change much with that order.", "The remaining notes are on the crystal's structure and ground state.", "r²SCAN puts the magnetic metals Cr, Fe and Co too low in energy beside many of their compounds, so one that has been made can seem unstable, most of all where that element is among its competing phases.", "r²SCAN can give a metal moments that are too large, or that the real one lacks, and can choose the wrong order."], "structure": {"cell": {"a": 9.122, "b": 2.455, "c": 5.86, "beta": 104.78}, "sites": [["Co", "4i", 0.0277, 0, 0.3089], ["Ni", "4i", 0.3047, 0, 0.3599], ["Ni", "4i", 0.3634, 0, 0.9743]], "relaxed_in": "r²SCAN", "starting_structure": "a calculated one from the Alexandria database"}, "values": {"plasma_frequency_eV": 6.51, "rms_fermi_velocity_1e5_m_per_s": 4.25, "resistivity_times_mean_free_path_1e-16_ohm_m2": 6.89, "lowest_plasma_frequency_eV": 6.02, "highest_plasma_frequency_eV": 7.32, "resistivity_times_mean_free_path_along_best_axis_1e-16_ohm_m2": 4.99, "resistivity_times_mean_free_path_along_worst_axis_1e-16_ohm_m2": 9.41, "spin_polarisation_of_current_percent": 61}, "ground_state": {"method": "r²SCAN", "program": "dft", "energy_above_hull_meV_per_atom": 24, "magnetic_order": "ferromagnetic"}, "notes_on_the_results": {"notes": ["The plasma frequency is 7.32 eV along b, 6.10 at 15° from c and 6.02 at 15° from the normal to the bc plane, with a root mean square of 6.51.", "The resistivity times λ is 4.99 × 10⁻¹⁶ Ω m² along b, 7.78 at 16° from [10−1] and 9.41 at 9° from [101], with a harmonic mean of 6.89.", "The mean plasma frequency is 5.83 eV for the majority spin and 2.89 eV for the minority spin, which add in squares. In these sums the two spins have 0.13 and 0.82 states per eV and atom, with root-mean-square velocities of 10.1 and 2.04 × 10⁵ m/s. With one relaxation time, the current's spin polarisation is 61%, in favour of the majority spin.", "The remaining notes are on the crystal's structure and ground state.", "Another structure of this formula, one from Alexandria in space group Immm, lies 18 meV per atom below the crystal."]}, "run_times": {"this_property": ["r²SCAN single point with band energies, 4 runs (6 atoms, 1,536 k-points, spin-polarised): from 14 s (bands at 314 k-points) to 29 s (bands at 320 k-points) on 16 vCPUs, summing to 86 s.", "BoltzTraP2, band interpolation and Boltzmann transport, 2 runs (6 atoms, 15 bands): 33 s (314 irreducible k-points) and 36 s (845 irreducible k-points) on 4 vCPUs (AMD EPYC).", "Together these used 28 vCPU-minutes."]}}